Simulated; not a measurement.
{"formula": "Lu2WO6", "space_group": "P2/c", "property": "large polarons", "method": {"name": "r²SCAN, by Fröhlich's model and Feynman's solution of it, from the band masses, the Born charges and the vibrations at Γ", "program": "dft", "known_error": "In our tests on six simple semiconductors and halides, the electrons' coupling lay within 20% of the value that follows from measurements in five (listed by Devreese, arXiv:cond-mat/0004497) and was half of it in CuCl (whose measured phonon we took from memory), and holes, edges of d or f bands and compounds of Pb, Bi or Po weren't tested."}, "notes": ["Spin–orbit coupling is left out. Where an edge is made of the levels of W, other than s levels, it can change that carrier's mass severalfold, and the other values change with the mass.", "r²SCAN puts lutetium's filled 4f level too high, which may make the holes too heavy. In our tests on 66 wide-gap oxides of Lu, their conductivity mass in r²SCAN was typically 1.5 times that on HSE06's bands, and in 20 it was over twice that.", "Masses are in electron masses, at the polar phonons' energy from each band edge, and α is the Fröhlich coupling. The model leaves out short-range forces, which can trap a carrier whatever its α.", "Here k is in the reciprocal vectors of the cell that is given.", "The remaining notes are on the crystal's structure and ground state.", "In a wide-gap oxide of Ti, V, Nb, Ta, Mo or W, the gap in r²SCAN is typically 0 to 15% below the measured edge of absorption, by our tests.", "With spin–orbit coupling a gap in r²SCAN is usually too narrow, so it needn't be nearer the real one than the gap without."], "caution": "The crystal's structure or ground state is in some doubt; see the notes after the results.", "structure": {"cell": {"a": 7.536, "b": 5.258, "c": 11.195, "beta": 104.74}, "sites": [["Lu", "2e", 0, 0.1833, 0.25], ["Lu", "2f", 0.5, 0.2395, 0.25], ["Lu", "4g", 0.2962, 0.3167, 0.9213], ["W", "4g", 0.2213, 0.2439, 0.6132], ["O", "4g", 0.012, 0.1421, 0.8863], ["O", "4g", 0.1326, 0.3466, 0.4499], ["O", "4g", 0.2105, 0.4826, 0.229], ["O", "4g", 0.2894, 0.0362, 0.7744], ["O", "4g", 0.3476, 0.0332, 0.0696], ["O", "4g", 0.4396, 0.4588, 0.6041]], "relaxed_in": "r²SCAN", "starting_structure": "a measured one from the Crystallography Open Database"}, "values": {"electron_frohlich_coupling": 4.64, "electron_polaron_binding_meV": 337, "electron_polaron_mass_m_e": null, "hole_frohlich_coupling": null, "hole_polaron_binding_meV": null, "hole_polaron_mass_m_e": null, "mean_longitudinal_polar_phonon_meV": 68}, "ground_state": {"method": "r²SCAN", "program": "dft", "energy_above_hull_meV_per_atom": 0, "magnetic_order": "none"}, "notes_on_the_results": {"notes": ["ε∞ is 4.67 and ε₀ is 20.6, and 1/ε∞ − 1/ε₀, as a mean over directions, is 0.164. The longitudinal polar modes that screen most lie between 25 and 100 meV. One mean stands for them only roughly.", "Electrons, at a point near k = (0, 0.18, 0): the conductivity mass is 4.3, and α uses ⟨√m⟩² = 3.8. Summed over the polar modes, α is 4.64, and with a mean phonon of 68 meV the length √(ħ/2mω) is 3.9 Å. The polaron is bound by 337 meV, and its mass is 19. With the band's anisotropy, the coupling adds to the polaron's mass, to first order, as α = 5.73 would in a round band. By direction and band, the masses run from about 1.7 to 17 or more, so one mass stands for them only roughly. The polaron's mass counts as no value, since at so strong a coupling it rises steeply with any error in α, and the carrier may trap itself. Another valley at the zone-boundary point k = (0.5, 0, 0), 0.05 eV further from the gap, is left out. At Γ the conduction bands are within 0.02 eV of this edge, which a parabola with that conductivity mass wouldn't be, so the electrons' values are rough.", "Holes, at Γ: the conductivity mass is 8.3, and α uses ⟨√m⟩² = 7.1. Summed over the polar modes, α is 6.37, and with a mean phonon of 68 meV the length √(ħ/2mω) is 2.8 Å. The polaron is bound by 488 meV, and its mass is 86. By direction and band, the masses run from about 1.4 to 24 or more, so one mass stands for them only roughly. The polaron's binding and mass are unsure, since so strongly coupled a carrier may well trap itself and hop, which a large polaron's model doesn't describe. Many carriers would lie further from the edge than the band was followed, so the conductivity mass and the polaron's mass are rough. None of these numbers for the holes counts as a value, since in some directions their band turns back short of the energy at which its mass is fitted, so that the fitted masses jump from one direction to the next, and since in r²SCAN another valley at the zone-boundary point k = (0.5, 0, 0), or a flat stretch of the band, lies within 0.05 eV of their edge, and the model leaves that out.", "Each band within 0.12 eV of an edge is calculated out to 0.4 Å⁻¹ from it, and interpolated smoothly between the calculated directions. The conductivity mass is from the carriers' mean squared speed in those bands, by Boltzmann's weights. Their kT is set to two fifths of the phonons' energy, so that a parabolic band's current would be carried at that energy.", "For the coupling and the range of masses, a band is taken as a parabola in each direction, which understates α and the polaron's mass where it flattens further out. Where it doesn't reach the phonons' energy, the parabola is fitted where it comes nearest to that, and is rough. In the coupling, a split-off band counts by its Boltzmann factor at 300 K, or is left out if it's over 0.04 eV away and flat in some direction. A polaron's mass is the conductivity mass times the factor that Feynman's whole solution gives for the ellipsoid that best fits its band.", "The remaining notes are on the crystal's structure and ground state.", "Learned potentials relaxed some other structures of this formula and put them higher, and DFT didn't calculate them, so one may still be lower.", "The ground state's band edges weren't searched for again with spin–orbit coupling, so its gap with that may be too wide."]}, "run_times": {"this_property": ["r²SCAN DFPT Γ-point phonons, permittivity and Born charges with their ground state (36 atoms, 24 k-points, 128-point k-mesh for the field's response in a reduced basis): 33 min on 16 vCPUs (AMD EPYC).", "r²SCAN single point with band energies, 8 runs (36 atoms, 24 k-points): from 8 s (bands at 5 k-points) to 86 s (bands at 197 k-points) on 16 vCPUs (AMD EPYC), summing to 3.5 min.", "r²SCAN single point with band energies (36 atoms, 24 k-points, bands at 1 k-point): 56 s on 4 vCPUs (AMD EPYC).", "Together these used 9.7 vCPU-hours."]}}